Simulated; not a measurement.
{"formula": "Ni5Pt2", "space_group": "C2/m", "property": "orbital make-up of the electronic states", "method": {"name": "r²SCAN, with Löwdin's projections of the states", "program": "our DFT code", "known_error": "In our tests on 61 crystals, our DFT code and VASP agreed within 0.05 eV on a centre and 1 point on a share nine times in ten, but another choice of orbitals often changes a share by 10 to 60% of itself, and typically moves a centre by 0.1 eV, or by 0.3 for an early metal's d and 0.7 for a metal's p."}, "notes": ["Our DFT code projects the states on free atoms' orbitals, made orthogonal by Löwdin's method, and our own script averages over energy, so counts and shares are approximate.", "A shell's centre is the mean energy of the middle 80% of its filled states, over all its element's atoms, and its marks are the means around their 10% and 90% points. Its count includes its share of the bonds, so a formally empty shell has one too.", "Energies are from the Fermi level, and states are counted down to −12 eV. A shell may have gaps between its marks, so its centre is a mean and needn't be a level. Weight in a distant band can pull a mark far out, and the centre too.", "Densities of states are of both spins, and are converged to about 5%, except beside narrow peaks and in dips. Those at the Fermi level are averaged over about 0.1 eV, so beside a steep edge they take in its tail.", "The rest of the states lies in shells that aren't named, such as most elements' outer s, or in no orbital, as between the atoms. Most metals' empty p shells aren't projected on, so their neighbours' counts and shares take in part of that weight.", "These states are calculated without spin–orbit coupling, which would split Pt 5d.", "The remaining notes are on the crystal's structure and ground state.", "r²SCAN can give a metal moments that are too large, or that the real one lacks, and can choose the wrong order."], "structure": {"cell": {"a": 8.062, "b": 3.677, "c": 5.762, "beta": 98.7}, "sites": [["Ni", "2a", 0, 0, 0], ["Ni", "4i", 0.1366, 0, 0.4285], ["Ni", "4i", 0.4279, 0, 0.298], ["Pt", "4i", 0.2893, 0, 0.8452]], "relaxed_in": "r²SCAN", "starting_structure": "a calculated one from the Alexandria database"}, "values": {"filled_shells": {"Ni 3d": {"electrons_per_atom": 8.8, "centre_eV": -2.2, "lower_mark_eV": -4.4, "upper_mark_eV": -0.7}, "Pt 5d": {"electrons_per_atom": 9.0, "centre_eV": -3.95, "lower_mark_eV": -6.0, "upper_mark_eV": -1.0}}, "states_at_the_fermi_level_per_eV_per_atom": 1.06, "mean_states_per_eV_per_atom_in_ranges_from_the_fermi_level": {"−1.5 to 0 eV": 1.68, "−0.3 to 0 eV": 1.03, "0 to 0.3 eV": 1.24, "0 to 1.5 eV": 0.66}, "shares_at_the_fermi_level_percent": {"Ni 3d": 80, "Pt 5d": 13, "the rest": 7}, "states_at_the_fermi_level_per_eV_per_atom_of_its_element": {"Ni 3d": 1.19, "Pt 5d": 0.47}}, "ground_state": {"method": "r²SCAN", "program": "our DFT code", "energy_above_hull_meV_per_atom": 17, "magnetic_order": "ferromagnetic"}, "notes_on_the_results": {"notes": ["Within 1.5 eV of the Fermi level the density of states, per eV and atom and averaged over about 0.1 eV, is highest (2.50) at −1.25 eV. Within 1.5 eV of the Fermi level it is lowest (0.29) at the upper end of that range."]}, "run_times": {"this_property": ["Our DFT code, r²SCAN single point with density of states (7 atoms, 726 k-points, 4,800-point k-mesh for the density of states, spin-polarised): 89 s on 16 vCPUs (AMD EPYC)."]}}